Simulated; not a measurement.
{"formula": "Ba2Mg12Al7", "space_group": "P-3", "property": "relaxed structure and formation energy", "method": {"name": "r²SCAN", "program": "dft", "known_error": "On alloys and other crystals with few anions or none in our tests, it missed measured formation enthalpies by 0.05 eV per atom and volumes by 1.5% on average. Its competing phases and elements may have used any of our builds. Put on one zero, their energies agreed within 0.13 meV per atom in nine of ten, but about one magnetic run in fifty ended in another state."}, "notes": ["A learned potential took the relaxation's first steps, and DFT finished it. No distortion of lower symmetry was looked for, except any that an order of spins or orbitals brings, so the crystal may be unstable against one.", "The hull is built from a list of measured and predicted phases of these elements, in the same method. Most of those were relaxed by a learned potential and then loosely by DFT, which in a few left the potential's cell as it was.", "The states at the Fermi level are averaged over about 0.1 eV.", "A label such as Mg1 counts that element's sites, in the structure's order.", "The formation energy is relative to bcc Ba, hcp Mg and fcc Al.", "Our list of phases has no other structure of this formula, so none was compared."], "values": {"formation_energy_eV_per_atom": -0.026, "energy_above_hull_meV_per_atom": 99, "cohesive_energy_eV_per_atom": 2.39, "band_gap_eV": 0.0, "states_at_fermi_level_per_eV_per_atom": 0.46, "unenhanced_sommerfeld_coefficient_mJ_per_K2_per_mol_of_atoms": 1.09, "density_g_per_cm3": 2.41, "volume_Å3_per_atom": 24.79, "magnetic_order": "none", "dimensions_of_bonding": 3, "is_polar": false, "nearest_neighbours_Å": {"Mg–Al": 2.87, "Ba–Al": 3.57}, "neighbours": {"Ba": "6 Al (3 at 3.57 and 3 at 3.59 Å) and 12 Mg at 3.79 to 3.99 Å", "Mg1": "4 Al at 2.88 to 2.91 Å, 5 Mg at 3.10 to 3.33 Å and 3 Ba (1 at 3.79, 1 at 3.81 and 1 at 3.94 Å) [distorted cuboctahedron]", "Mg2": "4 Al (2 at 2.87, 1 at 2.91 and 1 at 2.94 Å), 7 Mg at 3.10 to 3.51 Å and 1 Ba at 3.99 Å", "Al1": "6 Mg at 2.87 Å", "Al2": "7 Mg at 2.87 to 2.94 Å and 2 Ba at 3.57 and 3.59 Å"}, "lowest_mixture_of_other_formulas": [{"formula": "Mg", "share_of_atoms": 0.441}, {"formula": "BaAl4", "space_group": "I4/mmm", "share_of_atoms": 0.417, "formation_energy_eV_per_atom": -0.28, "structure_is_from": "the Materials Project"}, {"formula": "BaMg11", "space_group": "I4_1/amd", "share_of_atoms": 0.143, "formation_energy_eV_per_atom": -0.057, "structure_is_from": "Alexandria"}], "energy_above_that_mixture_meV_per_atom": 99}, "structure": {"cell": {"a": 11.456, "c": 4.58}, "sites": [["Ba", "2d", "1/3", "2/3", 0.2464], ["Mg", "6g", 0.0481, 0.4289, 0.7487], ["Mg", "6g", 0.1193, 0.2645, 0.2535], ["Al", "1a", 0, 0, 0], ["Al", "6g", 0.1168, 0.7089, 0.7493]], "relaxed_in": "r²SCAN", "before_relaxation": {"source": "a calculated one from the Alexandria database", "space_group": "P-3", "cell": {"a": 11.477, "c": 4.59}, "sites": [["Ba", "2d", "1/3", "2/3", 0.2466], ["Mg", "6g", 0.0469, 0.4292, 0.7489], ["Mg", "6g", 0.1186, 0.2651, 0.2548], ["Al", "1a", 0, 0, 0], ["Al", "6g", 0.1193, 0.7099, 0.7505]]}}, "notes_on_the_results": {"notes": ["No moments survive from a start with parallel spins."]}, "run_times": {"relaxation_and_ground_state": ["The learned potential PET-MAD, first guess at the structure, which DFT may not use (21 atoms): 15 s on 4 vCPUs (AMD EPYC).", "r²SCAN single point (21 atoms, 20 k-points, spin-polarised): 61 s on 4 vCPUs (Intel Xeon).", "r²SCAN single point, 3 runs (21 atoms): from 9 s (81 k-points, light settings) to 24 s (192 k-points) on 16 vCPUs (Intel Xeon), summing to 51 s.", "r²SCAN relaxation (21 atoms, 81 k-points, 4 steps): 7 s on 16 vCPUs (AMD EPYC).", "r²SCAN single point with band energies (21 atoms, 84 k-points, bands at 90 k-points): 13 s on 16 vCPUs (AMD EPYC).", "Together these used 24 vCPU-minutes."]}}